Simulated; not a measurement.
{"formula": "Cs3KHg2F8", "space_group": "P-3m1", "property": "band gap", "method": {"name": "HSE06, without phonons or spin–orbit coupling, but for the values that name the coupling", "program": "dft"}, "notes": ["The change that spin–orbit coupling makes to the gap is from HSE06 made self-consistent with it."], "structure": {"cell": {"a": 6.467, "c": 8.752}, "sites": [["Cs", "1a", 0, 0, 0], ["Cs", "2d", "1/3", "2/3", 0.3867], ["K", "1b", 0, 0, 0.5], ["Hg", "2d", "1/3", "2/3", 0.8298], ["F", "2d", "1/3", "2/3", 0.0672], ["F", "6i", 0.1721, 0.8279, 0.6867]], "relaxed_in": "r²SCAN", "starting_structure": "a calculated one from the Alexandria database"}, "values": {"band_gap_eV": 4.78, "gap_type": "indirect", "valence_top_at": "A", "conduction_bottom_at": "Γ", "least_direct_gap_eV": 4.84, "least_direct_gap_at": "Γ", "band_gap_with_spin_orbit_eV": 4.69, "least_direct_gap_with_spin_orbit_eV": 4.74}, "ground_state": {"method": "r²SCAN", "program": "dft", "energy_above_hull_meV_per_atom": 88, "band_gap_eV": 3.46, "band_gap_with_spin_orbit_eV": 3.37, "magnetic_order": "none"}, "notes_on_the_results": {"on_the_method": {"known_error": "In our tests on ten ionic halides to which it gave 4 to 6 eV, HSE06 was 1.1 to 2.6 eV narrower than the measured band gap."}}, "run_times": {"this_property": ["HSE06 single point with band energies (14 atoms, 18 k-points, bands at 3 k-points): 21 s on 16 vCPUs (Intel Xeon).", "HSE06 single point (14 atoms, 18 k-points): 7 s on 16 vCPUs (Intel Xeon).", "HSE06+SOC single point (14 atoms, 18 k-points): 51 s on 16 vCPUs (Intel Xeon).", "Together these used 21 vCPU-minutes."]}}